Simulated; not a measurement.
{"formula": "CaP2O6", "space_group": "Cc", "property": "refractive index and optical absorption", "method": {"name": "r²SCAN by independent particles, moved to HSE06's gap, without excitons, local fields, phonons or spin–orbit coupling", "program": "dft", "known_error": "In our tests on 54 crystals with direct gaps over 1.2 eV, it missed the refractive index measured below the gap by 3% on average, while Abbe numbers were about a quarter too high, and absorption near the edge was often only half the measured."}, "notes": ["The onsets share the error of HSE06's gap. In our tests on 19 crystals other than halides to which it gave over 6 eV, HSE06 missed the measured gap, mostly an edge of absorption, by 0.65 eV on average, and was usually too narrow.", "The remaining notes are on the crystal's structure and ground state.", "A real form can lie above another if it is made at high pressure or temperature. DFT can also misrank two forms, as r²SCAN puts rutile above anatase, and hcp Co above bcc.", "The gap in r²SCAN is typically 20 to 30% too narrow, by our tests."], "structure": {"cell": {"a": 13.694, "b": 20.015, "c": 6.757, "beta": 94.62}, "sites": [["Ca", "4a", 0, 0.0526, 0], ["Ca", "4a", -0.0005, 0.432, 0.508], ["Ca", "4a", 0.2429, 0.3096, 0.5157], ["Ca", "4a", 0.2569, 0.1919, 0.9923], ["P", "4a", 0.0733, 0.2939, 0.1738], ["P", "4a", 0.0854, 0.1681, 0.6642], ["P", "4a", 0.1696, 0.0703, 0.3736], ["P", "4a", 0.1854, 0.4452, 0.8353], ["P", "4a", 0.3173, 0.445, 0.1964], ["P", "4a", 0.3497, 0.0674, 0.6288], ["P", "4a", 0.4196, 0.1774, 0.3646], ["P", "4a", 0.4368, 0.3131, 0.8367], ["O", "4a", 0.0163, 0.2299, 0.2362], ["O", "4a", 0.0295, 0.3059, 0.951], ["O", "4a", 0.0558, 0.3516, 0.3047], ["O", "4a", 0.0768, 0.146, 0.873], ["O", "4a", 0.1029, 0.0159, 0.2922], ["O", "4a", 0.109, 0.4895, 0.9065], ["O", "4a", 0.1126, 0.1048, 0.5414], ["O", "4a", 0.1565, 0.2236, 0.6451], ["O", "4a", 0.1522, 0.3902, 0.6963], ["O", "4a", 0.1785, 0.2745, 0.1696], ["O", "4a", 0.2069, 0.1196, 0.2351], ["O", "4a", 0.2505, 0.4124, 0.0183], ["O", "4a", 0.2586, 0.0347, 0.502], ["O", "4a", 0.2658, 0.4856, 0.7288], ["O", "4a", 0.3183, 0.1124, 0.7867], ["O", "4a", 0.3172, 0.4007, 0.3732], ["O", "4a", 0.3396, 0.2787, 0.8297], ["O", "4a", 0.3515, 0.2301, 0.4209], ["O", "4a", 0.4037, 0.1073, 0.4674], ["O", "4a", 0.4174, 0.0121, 0.6981], ["O", "4a", 0.4175, 0.4629, 0.1406], ["O", "4a", 0.4217, 0.1623, 0.1483], ["O", "4a", 0.4393, 0.3802, 0.745], ["O", "4a", 0.4789, 0.3134, 0.0656]], "relaxed_in": "r²SCAN", "starting_structure": "a measured one from the Crystallography Open Database"}, "values": {"refractive_index_at_long_wavelengths": 1.6, "electronic_permittivity": 2.55, "refractive_index_at_589_nm": 1.61, "birefringence_at_long_wavelengths": 0.005, "birefringence_at_589_nm": 0.006, "abbe_number": 81, "onset_of_direct_absorption_at_1_per_μm_eV": 8.27, "onset_above_band_gap_eV": 0.57, "onset_of_direct_absorption_at_10_per_μm_eV": 9.25, "direct_absorption_at_589_nm_per_μm": 0, "efficiency_of_an_ideal_solar_cell_0.5_μm_thick_by_direct_absorption_percent": 0.0}, "measured": ["Measured on Ca(PO3)2 (tetragonal): refractive index 1.588.", "Measured on Ca(PO3)2 (amorphous): refractive index 1.551 (at 589.3 nm, melt-quenched glass, nominal batch composition)."], "ground_state": {"method": "r²SCAN", "program": "dft", "energy_above_hull_meV_per_atom": 18, "magnetic_order": "none"}, "notes_on_the_results": {"notes": ["Every transition is moved up by 1.18 eV, which makes the least direct gap 7.72 eV, as in HSE06. The band gap in HSE06 is 7.69 eV, and without phonons nothing is absorbed between the two.", "The transition across r²SCAN's least direct gap, at Γ, is weak: its Kane energy 2|p|²/m is 0.10 eV, as a mean over polarisations. That is summed over the 2 transitions within about 0.03 eV of the lowest. The first transition at that point whose mean Kane energy is 1 eV or more lies 1.32 eV higher.", "Direct absorption that is under 1 per μm, but can still matter in a thick piece, begins at the least direct gap of 7.72 eV.", "Some polarisation reaches 1 per μm at 8.18 eV, and at 8.34 eV all of them do, a spread of 0.16 eV. The first polarisation lies at 29° from a and the last along b, 90° apart.", "Up to 15 eV, the mean ε₂, smoothed by 0.1 eV, has a peak of 3.7 at 11.2 eV.", "The remaining notes are on the crystal's structure and ground state.", "The crystal lies 18 meV per atom above another structure of this formula, a measured one (COD 4000621) in space group Cc too but with its atoms arranged differently."]}, "run_times": {"this_property": ["HSE06 single point with band energies (72 atoms, 6 k-points, bands at 4 k-points): 82 s on 32 vCPUs (AMD EPYC).", "r²SCAN single point with independent-particle optics (72 atoms, 16 k-points, 494 bands, k·p interpolation between the k-points): 1.8 min on 16 vCPUs (AMD EPYC).", "r²SCAN single point with independent-particle optics (72 atoms, 16 k-points, 1 k-point for the optics, 192 empty bands): 63 s on 16 vCPUs (AMD EPYC).", "Together these used 89 vCPU-minutes."]}}